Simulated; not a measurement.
{"formula": "Cd3TeS2", "space_group": "Fdd2", "property": "lattice thermal conductivity", "of": {"temperature_K": 300}, "method": {"name": "the phonons' Boltzmann equation with three-phonon, four-phonon and isotope scattering, and wave-like tunnelling between branches, on forces from r²SCAN+rVV10", "program": "The DFT code, phono3py 4.13 and FourPhonon 1.3, with our own scripts for the force constants", "known_error": "In our test of r²SCAN near 300 K on 44 crystals that are bonded in three dimensions, it lay typically 13% above single crystals' measured values and 50% above polycrystals', and one in ten was off by a factor of 2."}, "notes": ["Te and S are ordered here on sites with like surroundings, over which a real sample may mix them at random. The conductivity is the ordered model's. Scattering by disorder is left out, so the disordered alloy's may be several times lower, above all where it mixes unlike masses.", "The conductivity is a mean over directions, for the perfect lattice as it is at 0 K, whether or not that survives to this temperature.", "The force constants were fitted to the forces in 70 randomly displaced supercells, with Born charges found by perturbation theory with r²SCAN.", "The strongest bonds set the cubic forces' share, which says little of a loosely held atom.", "The carriers' medians are weighted by the heat that each mode carries, and that of the free path needn't be the product of the other two. These medians follow whichever modes still carry the heat, so more scattering can raise them.", "Branches are counted from the lowest at each wavevector.", "The phonons' mesh has 300 wavevectors, and a listed mode's share of the heat is that of all its equivalent wavevectors together. The modes nearest Γ also stand for the longer waves that the mesh misses, so their shares, and those of the lowest frequencies, depend on the mesh. The four-phonon rates are sampled at random, so the lifetime and share of a mode that is scattered mostly that way can be far off.", "Tunnelling between branches is in the conductivity, and is left out of the shares of the heat and of the medians.", "An element's sites are numbered in the order in which the structure lists them.", "Wavevectors q are in the reciprocal axes of the conventional cell.", "The values leave out spin–orbit coupling.", "The remaining notes are on the crystal's structure and ground state.", "Without spin–orbit coupling, a narrow gap in r²SCAN+rVV10 of a compound of Sb, Te, Hg or Tl can be too wide as well as too narrow."], "structure": {"cell": {"a": 8.579, "b": 25.74, "c": 12.114}, "sites": [["Cd", "16b", 0.0005, 0.2406, 0], ["Cd", "16b", 0.0184, 0.4186, 0.5164], ["Cd", "16b", 0.0182, 0.0783, 0.511], ["Te", "16b", 0.0017, 0.3295, 0.1331], ["S", "8a", 0, 0, 0.1355], ["S", "8a", 0, 0, 0.6361], ["S", "16b", 0.0006, 0.164, 0.1334]], "relaxed_in": "r²SCAN+rVV10", "starting_structure": "a calculated one from the Alexandria database"}, "values": {"conductivity_W_per_m_K": 2.6, "conductivity_by_axis_W_per_m_K": {"a": 2.6, "b": 2.4, "c": 2.8}, "isotopically_pure_conductivity_W_per_m_K": 2.6, "conductivity_in_100_nm_grains_W_per_m_K": 1.4, "conductivity_by_axis_within_one_100_nm_grain_W_per_m_K": {"a": 1.6, "b": 1.2, "c": 1.5}, "frequency_below_which_heat_is_carried_in_100_nm_grains_cm-1": {"50%": 30, "90%": 90}, "percent_of_heat_by_the_lowest_three_branches_in_100_nm_grains": 48, "lattice_thermal_diffusivity_mm2_per_s": 1.9, "isochoric_heat_capacity_MJ_per_m3_K": 1.4, "heat_carriers": {"median_free_path_nm": 100, "median_speed_km_per_s": 1.7, "median_lifetime_ps": 53, "percent_of_heat_capacity_that_carries_half_the_heat": 0.53}, "frequency_below_which_heat_is_carried_cm-1": {"50%": 22, "90%": 72}, "percent_of_heat_by_frequency_cm-1": {"0 to 20": 44, "20 to 30": 26, "30 to 40": 8, "40 to 50": 4, "50 to 60": 5, "60 to 70": 3, "70 to 80": 2, "80 to 90": 3, "90 to 100": 2, "over 100": 4}, "percent_of_heat_by_branch": {"1": 25, "2": 29, "3": 13, "4": 8, "5": 1, "6": 1, "7 to 72": 24}, "modes_that_carry_the_most_heat": [{"branch": 3, "at": "q = (0, 1/3, 0)", "equivalent_wavevectors": 2, "frequency_cm-1": 16, "speed_km_per_s": 3.6, "lifetime_ps": 180, "percent_of_heat": 4.6}, {"branch": 2, "at": "q = (1/5, 1/3, 1/5)", "equivalent_wavevectors": 8, "frequency_cm-1": 20, "speed_km_per_s": 2.2, "lifetime_ps": 85, "percent_of_heat": 4.3}, {"branch": 3, "at": "q = (0, 0, 1/5)", "equivalent_wavevectors": 2, "frequency_cm-1": 19, "speed_km_per_s": 3.4, "lifetime_ps": 91, "percent_of_heat": 3.0}, {"branch": 2, "at": "q = (1/5, 1/3, 0)", "equivalent_wavevectors": 4, "frequency_cm-1": 18, "speed_km_per_s": 1.9, "lifetime_ps": 120, "percent_of_heat": 2.9}, {"branch": 4, "at": "q = (0, 1/3, 1/5)", "equivalent_wavevectors": 4, "frequency_cm-1": 28, "speed_km_per_s": 3.6, "lifetime_ps": 48, "percent_of_heat": 2.9}, {"branch": 1, "at": "q = (1/5, 1/3, 1/5)", "equivalent_wavevectors": 8, "frequency_cm-1": 14, "speed_km_per_s": 1.7, "lifetime_ps": 94, "percent_of_heat": 2.7}, {"branch": 2, "at": "q = (0, 1/3, 0)", "equivalent_wavevectors": 2, "frequency_cm-1": 10, "speed_km_per_s": 2.4, "lifetime_ps": 210, "percent_of_heat": 2.3}, {"branch": 2, "at": "q = (0, 0, 1/5)", "equivalent_wavevectors": 2, "frequency_cm-1": 10, "speed_km_per_s": 1.8, "lifetime_ps": 250, "percent_of_heat": 2.3}], "heat_capacity_weighted_anharmonic_linewidth_percent_of_frequency": 1.8, "cubic_forces_at_classical_thermal_displacements_percent_of_harmonic": 23, "four_phonon_percent_of_heat_carrying_phonons_scattering": 22, "tunnelling_percent_of_conductivity": 7}, "ground_state": {"method": "r²SCAN+rVV10", "program": "dft", "energy_above_hull_meV_per_atom": 23, "magnetic_order": "none"}, "notes_on_the_results": {"notes": ["The conductivity would be 33% higher without four-phonon scattering, and 3% higher in the relaxation-time approximation.", "Our own correction for the longest sound waves, which phono3py's mesh samples poorly, gives 13% of the conductivity.", "The grains' walls are taken to scatter every phonon. The conductivity in grains includes 0.19 W/(m K) of tunnelling, which was calculated again with the walls' scattering added to the modes' widths. The values by axis within one grain include tunnelling.", "Tunnelling isn't calculated again for the mean values without four-phonon scattering and with one isotope of each element, but is held at 0.18 W/(m K).", "By the fitted force constants, the lowest optical mode at Γ is 27 cm⁻¹, moving the atoms mostly along a, with 59% of its kinetic energy on Cd (33% on Cd3 and 25% on Cd2) and 37% on Te; and the lowest mode of the waves that double the cell, at the zone-boundary point q = (0, 1, 0), is 16 cm⁻¹, moving the atoms mostly along a, with 64% of its kinetic energy on Cd (23% on Cd3 and 22% on Cd2), 25% on Te and 11% on S. Under 40 cm⁻¹ the fit can be off by tens of cm⁻¹, and can hide a weak instability. A mode can be low because its atoms are heavy, so these shares needn't show which atom is held most loosely.", "A separate calculation of its harmonic spectrum, by frozen waves, found no imaginary mode at its own wavevectors."]}, "run_times": {"this_property": ["Drawing of randomly displaced supercells: 1 s on 4 vCPUs (Intel Xeon).", "r²SCAN+rVV10 single point, 74 runs: from 17 s (72 atoms, 3 k-points) to 1.8 min (120 atoms, 6 k-points) on 16 vCPUs (AMD EPYC), summing to 57 min.", "r²SCAN DFPT permittivity and Born charges with their ground state (24 atoms, 48 k-points, further k-points of its own for the field's response): 3.5 min on 16 vCPUs (AMD EPYC).", "phono3py and FourPhonon, phonon Boltzmann transport with three-phonon scattering and randomly sampled four-phonon processes, after a fit of force constants to given forces (24 atoms, 300 three-phonon q-points): 5.4 min on 16 vCPUs (AMD EPYC).", "Together these used 18 vCPU-hours."]}}